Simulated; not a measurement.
{"material": "amorphous B₀.₆Si₀.₄N₁.₁₃ on 3C-SiC", "family": "amorphous insulators on silicon, germanium and other cubic channels", "design": {"channel": "3C-SiC", "host": "B", "guest": "Si", "share": 0.4, "nitrogen": 1}, "what": "one periodic stack of amorphous B₀.₆Si₀.₄N₁.₁₃ and 3C-SiC(001), with two interfaces", "formula": "B35C60N79Si93", "method": "A stack is periodic, with two abrupt interfaces on 3C-SiC(001), and has no native oxide, interlayer, hydrogen or fixed charge. Both of the channel's faces end in Si. The insulator has just enough extra anions to take the electrons of the faces' cut bonds. The insulator was melted and quenched between the faces by the learned potential PET-MAD, with every mass set to 25 u, under restraints that keep the channel whole, its back bonds free of anions, the anions apart and the film unpolarised. Then r²SCAN relaxed it for up to about eight steps at one k-point, with the channel's inner planes held, and lined up the two sides by the potentials at their atoms. The insulator's edges are medians over 4 cells of the glass alone, which PET-MAD quenched and r²SCAN relaxed. They are from PBE0 with 1/ε∞ of exact exchange, in one snapshot of PET-MAD's zero-point and 300 K vibrations. The channel's edges are HSE06's at r²SCAN's lattice, with the valence edge raised as spin–orbit coupling raises r²SCAN's. The code is our DFT code, but for the channel's lattice and spin–orbit shift and the glass's ε∞, which are VASP's.", "check_against_measurements": {"summary": "This method failed its check, against internal photoemission from one group on 12 channels and photoemission from seven groups on silicon. Between channels, a change in the insulator's conduction edge over the channel's valence edge was 0.68 eV off (root mean square), where 0.5 was allowed and predicting no change gives 0.70. A change of insulator was 0.69 eV off for electrons, against 0.64, and 0.87 for holes, against 0.92. Without silica, both were about twice as far off as predicting no change. Against internal photoemission, the conduction edges of insulators other than silica lay 0.5 eV too low on silicon, on average, and 0.5 eV too high on germanium. Barriers for holes were 0.7 eV too high on average, and Al₂O₃'s and HfO₂'s on silicon 0.9 to 2.3 eV too high. Nine of the alloy channels weren't compared, SiGe among them. The channel's gap, which the barrier for electrons subtracts, is unchecked, as are the density, the permittivity and the bonds.", "properties": {}}, "caveats": ["The potential feels no long-range field, and it sets where the ions near the interface end up, and so the interface's dipole. Melting eight pairs again in r²SCAN moved their mean barriers by up to 0.7 eV, and the standard errors leave that out.", "A stack has a gap if r²SCAN gives it over 0.3 eV at its one k-point. The others are averaged in, and the mean is unsound if they are the majority.", "By our own rule, a cell is partly crystallised if its cations' strongest Bragg peak is over half a perfect crystal's. Glassy ones have 0.15 to 0.4 of it, and some lie between.", "The hybrid's gaps of these glasses can miss those of real films by about 2 eV either way. Silica's is 9.9 eV against a measured 8.9 (Afanas'ev and Stesmans, 2000)."], "this_stack": {"electron_barrier_ev": 1.732, "hole_barrier_ev": 0.938, "r2scan_gap_at_one_k_point_ev": 1.0}, "mean_of_all_stacks": {"electron_barrier_ev": 2.772, "hole_barrier_ev": -0.095, "percent_with_a_gap": 60.0}, "partly_crystallised": false, "strongest_bragg_peak_of_the_cations": 0.257, "mean_atom_of_the_channel_faces": {"bonds_to_insulator_anions": 2.0, "bonds_to_insulator_cations": 0.0, "bonds_along_the_face": 0.0, "share_with_under_four_bonds": 0.0}, "largest_force_left_ev_angstrom": 0.343, "quench_ps": 13.8, "structure_from_learned_potential": {"lattice_angstrom": [[8.708, 4.354, 0.0], [-4.354, 8.708, 0.0], [0.0, 0.0, 29.705]], "sites_fractional": [["Si", 0.0225, 0.0127, 0.4378], ["Si", 0.3101, 0.0986, 0.4425], ["Si", 0.1987, 0.4014, 0.438], ["Si", 0.4965, 0.5009, 0.4393], ["Si", 0.3788, 0.7971, 0.4446], ["Si", 0.7363, 0.917, 0.4407], ["Si", 0.6054, 0.2026, 0.4373], ["Si", 0.9021, 0.3094, 0.4395], ["Si", 0.7962, 0.5998, 0.4416], ["Si", 0.0822, 0.7005, 0.4367], ["C", 0.2516, 0.2472, 0.4044], ["C", 0.3589, 0.9502, 0.4052], ["C", 0.4487, 0.6555, 0.4059], ["C", 0.5479, 0.3521, 0.4018], ["C", 0.6583, 0.0521, 0.4031], ["C", 0.7477, 0.7537, 0.406], ["C", 0.8508, 0.4562, 0.4025], ["C", 0.9568, 0.1597, 0.403], ["C", 0.047, 0.8551, 0.4005], ["C", 0.1462, 0.5513, 0.4021], ["Si", 0.1038, 0.2022, 0.3659], ["Si", 0.2031, 0.9007, 0.3666], ["Si", 0.2993, 0.6015, 0.3668], ["Si", 0.3995, 0.2992, 0.3663], ["Si", 0.5047, 0.9991, 0.3671], ["Si", 0.5984, 0.7039, 0.3679], ["Si", 0.7002, 0.4019, 0.3662], ["Si", 0.806, 0.103, 0.366], ["Si", 0.8986, 0.8012, 0.3659], ["Si", 0.9989, 0.5007, 0.3655], ["C", 0.15, 0.05, 0.3298], ["C", 0.45, 0.15, 0.3298], ["C", 0.35, 0.45, 0.3298], ["C", 0.65, 0.55, 0.3298], ["C", 0.55, 0.85, 0.3298], ["C", 0.85, 0.95, 0.3298], ["C", 0.75, 0.25, 0.3298], ["C", 0.05, 0.35, 0.3298], ["C", 0.95, 0.65, 0.3298], ["C", 0.25, 0.75, 0.3298], ["Si", 0.0, 0.0, 0.2932], ["Si", 0.3, 0.1, 0.2932], ["Si", 0.2, 0.4, 0.2932], ["Si", 0.5, 0.5, 0.2932], ["Si", 0.4, 0.8, 0.2932], ["Si", 0.7, 0.9, 0.2932], ["Si", 0.6, 0.2, 0.2932], ["Si", 0.9, 0.3, 0.2932], ["Si", 0.8, 0.6, 0.2932], ["Si", 0.1, 0.7, 0.2932], ["C", 0.25, 0.25, 0.2565], ["C", 0.35, 0.95, 0.2565], ["C", 0.45, 0.65, 0.2565], ["C", 0.55, 0.35, 0.2565], ["C", 0.65, 0.05, 0.2565], ["C", 0.75, 0.75, 0.2565], ["C", 0.85, 0.45, 0.2565], ["C", 0.95, 0.15, 0.2565], ["C", 0.05, 0.85, 0.2565], ["C", 0.15, 0.55, 0.2565], ["Si", 0.1, 0.2, 0.2199], ["Si", 0.2, 0.9, 0.2199], ["Si", 0.3, 0.6, 0.2199], ["Si", 0.4, 0.3, 0.2199], ["Si", 0.5, 1.0, 0.2199], ["Si", 0.6, 0.7, 0.2199], ["Si", 0.7, 0.4, 0.2199], ["Si", 0.8, 0.1, 0.2199], ["Si", 0.9, 0.8, 0.2199], ["Si", 1.0, 0.5, 0.2199], ["C", 0.15, 0.05, 0.1832], ["C", 0.45, 0.15, 0.1832], ["C", 0.35, 0.45, 0.1832], ["C", 0.65, 0.55, 0.1832], ["C", 0.55, 0.85, 0.1832], ["C", 0.85, 0.95, 0.1832], ["C", 0.75, 0.25, 0.1832], ["C", 0.05, 0.35, 0.1832], ["C", 0.95, 0.65, 0.1832], ["C", 0.25, 0.75, 0.1832], ["Si", 0.0, 0.0, 0.1466], ["Si", 0.3, 0.1, 0.1466], ["Si", 0.2, 0.4, 0.1466], ["Si", 0.5, 0.5, 0.1466], ["Si", 0.4, 0.8, 0.1466], ["Si", 0.7, 0.9, 0.1466], ["Si", 0.6, 0.2, 0.1466], ["Si", 0.9, 0.3, 0.1466], ["Si", 0.8, 0.6, 0.1466], ["Si", 0.1, 0.7, 0.1466], ["C", 0.25, 0.25, 0.1099], ["C", 0.35, 0.95, 0.1099], ["C", 0.45, 0.65, 0.1099], ["C", 0.55, 0.35, 0.1099], ["C", 0.65, 0.05, 0.1099], ["C", 0.75, 0.75, 0.1099], ["C", 0.85, 0.45, 0.1099], ["C", 0.95, 0.15, 0.1099], ["C", 0.05, 0.85, 0.1099], ["C", 0.15, 0.55, 0.1099], ["Si", 0.0985, 0.1978, 0.0737], ["Si", 0.1984, 0.8989, 0.073], ["Si", 0.3008, 0.5985, 0.0725], ["Si", 0.3999, 0.2966, 0.0728], ["Si", 0.4989, 0.9963, 0.0714], ["Si", 0.5963, 0.7005, 0.071], ["Si", 0.6969, 0.403, 0.0726], ["Si", 0.7976, 0.1031, 0.0735], ["Si", 0.8985, 0.8015, 0.0741], ["Si", 0.9983, 0.4988, 0.0741], ["C", 0.1439, 0.0472, 0.0361], ["C", 0.446, 0.144, 0.0344], ["C", 0.3495, 0.4453, 0.036], ["C", 0.6414, 0.5505, 0.0332], ["C", 0.5436, 0.8467, 0.0303], ["C", 0.8442, 0.9512, 0.0386], ["C", 0.7455, 0.2544, 0.0367], ["C", 0.0448, 0.3466, 0.0378], ["C", 0.9461, 0.6486, 0.0387], ["C", 0.2473, 0.7495, 0.035], ["Si", 0.9881, 0.0028, 0.0011], ["Si", 0.2909, 0.0917, 0.9986], ["Si", 0.1941, 0.3933, 0.0034], ["Si", 0.4915, 0.4923, 0.9942], ["Si", 0.3869, 0.7909, 0.9922], ["Si", 0.7026, 0.9027, 0.9983], ["Si", 0.5968, 0.1985, 0.9992], ["Si", 0.8954, 0.3038, 0.9997], ["Si", 0.7961, 0.6024, 0.0009], ["Si", 0.0925, 0.6994, 0.0023], ["Si", 0.1839, 0.8101, 0.7534], ["N", 0.7765, 0.873, 0.7245], ["N", 0.9934, 0.1716, 0.633], ["Si", 0.2677, 0.9669, 0.9049], ["N", 0.2312, 0.6794, 0.9047], ["N", 0.5425, 0.9994, 0.5582], ["N", 0.0366, 0.8636, 0.7797], ["B", 0.8054, 0.9994, 0.5093], ["N", 0.8846, 0.3611, 0.761], ["Si", 0.1819, 0.1141, 0.6257], ["N", 0.1597, 0.0841, 0.8219], ["B", 0.2358, 0.0755, 0.7795], ["B", 0.3907, 0.8775, 0.6334], ["N", 0.6311, 0.8197, 0.8398], ["N", 0.5687, 0.3326, 0.5257], ["N", 0.1707, 0.0253, 0.4721], ["B", 0.3409, 0.7162, 0.8732], ["N", 0.4602, 0.4605, 0.6117], ["N", 0.7837, 0.2542, 0.8339], ["B", 0.1784, 0.1946, 0.7116], ["N", 0.3647, 0.6062, 0.5368], ["B", 0.6998, 0.6467, 0.57], ["B", 0.2687, 0.5636, 0.9379], ["Si", 0.9621, 0.1487, 0.577], ["N", 0.6786, 0.9353, 0.4945], ["N", 0.8182, 0.7434, 0.5642], ["B", 0.469, 0.2241, 0.5152], ["N", 0.6532, 0.5252, 0.4721], ["B", 0.5189, 0.9116, 0.8558], ["Si", 0.858, 0.8234, 0.6161], ["N", 0.4093, 0.6269, 0.9638], ["N", 0.4778, 0.9128, 0.6765], ["Si", 0.9685, 0.502, 0.9264], ["N", 0.3869, 0.8634, 0.8717], ["N", 0.1983, 0.825, 0.6962], ["N", 0.7348, 0.9487, 0.6312], ["B", 0.8156, 0.7311, 0.7067], ["Si", 0.3852, 0.4224, 0.8676], ["B", 0.3174, 0.4881, 0.515], ["Si", 0.3203, 0.9575, 0.7032], ["B", 0.9582, 0.2557, 0.737], ["N", 0.9693, 0.68, 0.9147], ["N", 0.6597, 0.4334, 0.7377], ["N", 0.0504, 0.3618, 0.4699], ["Si", 0.6813, 0.0585, 0.5884], ["B", 0.8494, 0.2482, 0.7908], ["N", 0.5599, 0.6989, 0.5682], ["B", 0.7848, 0.1408, 0.9479], ["B", 0.807, 0.4746, 0.743], ["N", 0.6003, 0.0399, 0.8517], ["B", 0.4116, 0.0572, 0.5744], ["N", 0.3774, 0.1851, 0.5518], ["N", 0.2952, 0.9523, 0.7611], ["N", 0.2832, 0.4992, 0.6872], ["N", 0.8597, 0.462, 0.9709], ["Si", 0.6612, 0.9637, 0.6849], ["B", 0.6095, 0.314, 0.9188], ["Si", 0.0638, 0.4, 0.5269], ["B", 0.3499, 0.5889, 0.797], ["N", 0.344, 0.4589, 0.4675], ["N", 0.9025, 0.1334, 0.7611], ["N", 0.3824, 0.5949, 0.8445], ["N", 0.2955, 0.3117, 0.8329], ["Si", 0.8838, 0.9542, 0.7665], ["N", 0.0044, 0.5491, 0.5526], ["B", 0.23, 0.1861, 0.8505], ["N", 0.5886, 0.6512, 0.7723], ["B", 0.9946, 0.2945, 0.6582], ["N", 0.3241, 0.9472, 0.9616], ["N", 0.2255, 0.0923, 0.6821], ["Si", 0.3656, 0.3023, 0.7814], ["B", 0.1008, 0.7467, 0.9007], ["N", 0.2617, 0.1493, 0.8966], ["B", 0.3035, 0.5441, 0.7298], ["N", 0.4613, 0.16, 0.4708], ["N", 0.8711, 0.6004, 0.7264], ["Si", 0.5936, 0.3772, 0.5833], ["B", 0.4679, 0.7099, 0.5283], ["B", 0.9114, 0.7703, 0.9492], ["N", 0.9529, 0.3905, 0.8852], ["N", 0.2962, 0.4182, 0.9159], ["N", 0.7266, 0.4998, 0.5796], ["N", 0.2173, 0.7645, 0.4666], ["N", 0.325, 0.7394, 0.6233], ["N", 0.3373, 0.9973, 0.6096], ["B", 0.6669, 0.3833, 0.4913], ["B", 0.0836, 0.9155, 0.5719], ["N", 0.6704, 0.0585, 0.9685], ["Si", 0.8969, 0.4503, 0.5867], ["N", 0.1098, 0.8895, 0.8832], ["N", 0.0225, 0.8468, 0.9725], ["N", 0.8374, 0.7097, 0.6591], ["N", 0.1128, 0.0601, 0.5717], ["B", 0.59, 0.2129, 0.6592], ["N", 0.9381, 0.6635, 0.4717], ["N", 0.2592, 0.6508, 0.7643], ["N", 0.253, 0.2052, 0.7538], ["N", 0.7445, 0.2446, 0.9159], ["N", 0.9448, 0.3082, 0.5556], ["N", 0.2383, 0.2448, 0.9735], ["N", 0.5286, 0.2278, 0.7833], ["N", 0.5519, 0.3411, 0.9645], ["N", 0.0765, 0.8402, 0.53], ["N", 0.4842, 0.2877, 0.6826], ["B", 0.5582, 0.5201, 0.7569], ["N", 0.2549, 0.2788, 0.6183], ["N", 0.1405, 0.5393, 0.9688], ["N", 0.9403, 0.4291, 0.6434], ["N", 0.2328, 0.3893, 0.5394], ["N", 0.4612, 0.8212, 0.4967], ["N", 0.6655, 0.1387, 0.696], ["N", 0.5424, 0.3367, 0.8751], ["N", 0.8854, 0.9779, 0.469], ["B", 0.8406, 0.3034, 0.8787], ["Si", 0.1514, 0.737, 0.6488], ["B", 0.2678, 0.2724, 0.9277], ["B", 0.5557, 0.9234, 0.5172], ["B", 0.7175, 0.9472, 0.8408], ["Si", 0.3592, 0.3817, 0.6534], ["N", 0.8572, 0.9582, 0.8265], ["N", 0.6303, 0.2201, 0.6117], ["B", 0.2873, 0.2881, 0.5705], ["Si", 0.6113, 0.2141, 0.8369], ["Si", 0.5919, 0.2655, 0.73], ["Si", 0.0409, 0.9483, 0.8336], ["Si", 0.9617, 0.5834, 0.6729], ["Si", 0.4174, 0.6208, 0.5932], ["N", 0.8233, 0.0591, 0.5534], ["N", 0.7714, 0.7571, 0.9681], ["N", 0.059, 0.2797, 0.7032], ["N", 0.4076, 0.4736, 0.7656], ["B", 0.6118, 0.7284, 0.8062], ["N", 0.9246, 0.1454, 0.9688], ["B", 0.1624, 0.8815, 0.4923], ["N", 0.7459, 0.2745, 0.4683], ["N", 0.0392, 0.8419, 0.6135], ["Si", 0.9596, 0.7013, 0.5301]]}, "structure_after_r2scan": {"lattice_angstrom": [[8.708, 4.354, 0.0], [-4.354, 8.708, 0.0], [0.0, 0.0, 29.705]], "sites_fractional": [["Si", 0.0249, 0.0106, 0.4378], ["Si", 0.3126, 0.0973, 0.4426], ["Si", 0.202, 0.4001, 0.4379], ["Si", 0.4991, 0.4996, 0.4392], ["Si", 0.3836, 0.7963, 0.4442], ["Si", 0.7381, 0.9146, 0.4412], ["Si", 0.608, 0.2012, 0.4375], ["Si", 0.9051, 0.3078, 0.4395], ["Si", 0.7987, 0.5986, 0.4415], ["Si", 0.0865, 0.6988, 0.4365], ["C", 0.2535, 0.2462, 0.4044], ["C", 0.3611, 0.9498, 0.4052], ["C", 0.4511, 0.6541, 0.4056], ["C", 0.5497, 0.3506, 0.4021], ["C", 0.6605, 0.0506, 0.4036], ["C", 0.7499, 0.7527, 0.4061], ["C", 0.8532, 0.455, 0.4027], ["C", 0.959, 0.1578, 0.4032], ["C", 0.0489, 0.8534, 0.4007], ["C", 0.1483, 0.5498, 0.4021], ["Si", 0.105, 0.2023, 0.366], ["Si", 0.2042, 0.9004, 0.3666], ["Si", 0.3005, 0.6013, 0.3668], ["Si", 0.401, 0.2991, 0.3663], ["Si", 0.5059, 0.9992, 0.3672], ["Si", 0.6001, 0.7037, 0.3678], ["Si", 0.7014, 0.4017, 0.3664], ["Si", 0.807, 0.1025, 0.3662], ["Si", 0.9, 0.8013, 0.366], ["Si", 0.0002, 0.5006, 0.3655], ["C", 0.15, 0.05, 0.3298], ["C", 0.45, 0.15, 0.3298], ["C", 0.35, 0.45, 0.3298], ["C", 0.65, 0.55, 0.3298], ["C", 0.55, 0.85, 0.3298], ["C", 0.85, 0.95, 0.3298], ["C", 0.75, 0.25, 0.3298], ["C", 0.05, 0.35, 0.3298], ["C", 0.95, 0.65, 0.3298], ["C", 0.25, 0.75, 0.3298], ["Si", 0.0, 0.0, 0.2932], ["Si", 0.3, 0.1, 0.2932], ["Si", 0.2, 0.4, 0.2932], ["Si", 0.5, 0.5, 0.2932], ["Si", 0.4, 0.8, 0.2932], ["Si", 0.7, 0.9, 0.2932], ["Si", 0.6, 0.2, 0.2932], ["Si", 0.9, 0.3, 0.2932], ["Si", 0.8, 0.6, 0.2932], ["Si", 0.1, 0.7, 0.2932], ["C", 0.25, 0.25, 0.2565], ["C", 0.35, 0.95, 0.2565], ["C", 0.45, 0.65, 0.2565], ["C", 0.55, 0.35, 0.2565], ["C", 0.65, 0.05, 0.2565], ["C", 0.75, 0.75, 0.2565], ["C", 0.85, 0.45, 0.2565], ["C", 0.95, 0.15, 0.2565], ["C", 0.05, 0.85, 0.2565], ["C", 0.15, 0.55, 0.2565], ["Si", 0.1, 0.2, 0.2199], ["Si", 0.2, 0.9, 0.2199], ["Si", 0.3, 0.6, 0.2199], ["Si", 0.4, 0.3, 0.2199], ["Si", 0.5, 1.0, 0.2199], ["Si", 0.6, 0.7, 0.2199], ["Si", 0.7, 0.4, 0.2199], ["Si", 0.8, 0.1, 0.2199], ["Si", 0.9, 0.8, 0.2199], ["Si", 1.0, 0.5, 0.2199], ["C", 0.15, 0.05, 0.1832], ["C", 0.45, 0.15, 0.1832], ["C", 0.35, 0.45, 0.1832], ["C", 0.65, 0.55, 0.1832], ["C", 0.55, 0.85, 0.1832], ["C", 0.85, 0.95, 0.1832], ["C", 0.75, 0.25, 0.1832], ["C", 0.05, 0.35, 0.1832], ["C", 0.95, 0.65, 0.1832], ["C", 0.25, 0.75, 0.1832], ["Si", 0.0, 0.0, 0.1466], ["Si", 0.3, 0.1, 0.1466], ["Si", 0.2, 0.4, 0.1466], ["Si", 0.5, 0.5, 0.1466], ["Si", 0.4, 0.8, 0.1466], ["Si", 0.7, 0.9, 0.1466], ["Si", 0.6, 0.2, 0.1466], ["Si", 0.9, 0.3, 0.1466], ["Si", 0.8, 0.6, 0.1466], ["Si", 0.1, 0.7, 0.1466], ["C", 0.25, 0.25, 0.1099], ["C", 0.35, 0.95, 0.1099], ["C", 0.45, 0.65, 0.1099], ["C", 0.55, 0.35, 0.1099], ["C", 0.65, 0.05, 0.1099], ["C", 0.75, 0.75, 0.1099], ["C", 0.85, 0.45, 0.1099], ["C", 0.95, 0.15, 0.1099], ["C", 0.05, 0.85, 0.1099], ["C", 0.15, 0.55, 0.1099], ["Si", 0.0993, 0.1972, 0.0739], ["Si", 0.1988, 0.898, 0.0732], ["Si", 0.3012, 0.5977, 0.0726], ["Si", 0.4002, 0.2962, 0.0729], ["Si", 0.4998, 0.9958, 0.0716], ["Si", 0.5973, 0.6999, 0.0713], ["Si", 0.6979, 0.4022, 0.0727], ["Si", 0.7985, 0.102, 0.0736], ["Si", 0.8994, 0.8004, 0.0742], ["Si", 0.9989, 0.4982, 0.0742], ["C", 0.1459, 0.0465, 0.0369], ["C", 0.4475, 0.1436, 0.0351], ["C", 0.3504, 0.4444, 0.0365], ["C", 0.6432, 0.55, 0.034], ["C", 0.5452, 0.8458, 0.0313], ["C", 0.8457, 0.9499, 0.0392], ["C", 0.7469, 0.2538, 0.0372], ["C", 0.0464, 0.3459, 0.0382], ["C", 0.9479, 0.6474, 0.039], ["C", 0.2483, 0.7485, 0.0356], ["Si", 0.9908, 0.0007, 0.0021], ["Si", 0.2929, 0.0904, 0.9995], ["Si", 0.1962, 0.3911, 0.0038], ["Si", 0.4935, 0.4918, 0.9953], ["Si", 0.3896, 0.7893, 0.9935], ["Si", 0.7045, 0.9011, 0.9993], ["Si", 0.5991, 0.1975, 0.0003], ["Si", 0.8972, 0.3028, 0.0003], ["Si", 0.7982, 0.6013, 0.0015], ["Si", 0.0945, 0.698, 0.0027], ["Si", 0.1944, 0.8053, 0.7547], ["N", 0.7891, 0.8696, 0.727], ["N", 0.0004, 0.1591, 0.6347], ["Si", 0.2762, 0.9635, 0.9064], ["N", 0.2373, 0.6746, 0.905], ["N", 0.5518, 0.9901, 0.5606], ["N", 0.0482, 0.8601, 0.7809], ["B", 0.812, 0.9931, 0.51], ["N", 0.8976, 0.358, 0.7669], ["Si", 0.1973, 0.1074, 0.6273], ["N", 0.1715, 0.0765, 0.8234], ["B", 0.2447, 0.0679, 0.7809], ["B", 0.4182, 0.8827, 0.6338], ["N", 0.635, 0.816, 0.8371], ["N", 0.5753, 0.329, 0.5263], ["N", 0.1732, 0.0233, 0.4727], ["B", 0.346, 0.7116, 0.8735], ["N", 0.473, 0.4563, 0.6129], ["N", 0.7912, 0.247, 0.8372], ["B", 0.184, 0.1856, 0.7131], ["N", 0.3728, 0.602, 0.537], ["B", 0.7134, 0.6395, 0.5699], ["B", 0.2739, 0.5602, 0.9385], ["Si", 0.9726, 0.1372, 0.5784], ["N", 0.6852, 0.9291, 0.4959], ["N", 0.8344, 0.7342, 0.5671], ["B", 0.475, 0.2204, 0.5156], ["N", 0.656, 0.5236, 0.4723], ["B", 0.5248, 0.9062, 0.8559], ["Si", 0.8746, 0.8149, 0.6175], ["N", 0.4116, 0.626, 0.9654], ["N", 0.4931, 0.9115, 0.678], ["Si", 0.9767, 0.4997, 0.9285], ["N", 0.3942, 0.8585, 0.8726], ["N", 0.2116, 0.8145, 0.6972], ["N", 0.7504, 0.9395, 0.6332], ["B", 0.8269, 0.7306, 0.7112], ["Si", 0.3921, 0.4179, 0.8687], ["B", 0.3249, 0.4835, 0.5152], ["Si", 0.3338, 0.9535, 0.7048], ["B", 0.9671, 0.2516, 0.7412], ["N", 0.9751, 0.6783, 0.9164], ["N", 0.6661, 0.4219, 0.7418], ["N", 0.0547, 0.3592, 0.4703], ["Si", 0.6921, 0.0499, 0.5899], ["B", 0.8591, 0.2411, 0.795], ["N", 0.5759, 0.6901, 0.5657], ["B", 0.7885, 0.138, 0.9497], ["B", 0.8081, 0.4619, 0.7509], ["N", 0.6092, 0.0338, 0.8546], ["B", 0.4228, 0.0544, 0.5756], ["N", 0.3875, 0.1806, 0.5533], ["N", 0.3065, 0.9451, 0.7623], ["N", 0.2845, 0.5081, 0.6853], ["N", 0.863, 0.4613, 0.9721], ["Si", 0.6751, 0.9597, 0.6867], ["B", 0.6142, 0.3124, 0.9206], ["Si", 0.0744, 0.391, 0.5269], ["B", 0.3529, 0.5812, 0.7977], ["N", 0.3472, 0.4566, 0.4677], ["N", 0.9099, 0.129, 0.764], ["N", 0.3884, 0.5898, 0.8443], ["N", 0.3021, 0.3077, 0.8338], ["Si", 0.8957, 0.9504, 0.7693], ["N", 0.013, 0.5401, 0.5525], ["B", 0.2401, 0.1808, 0.8517], ["N", 0.5902, 0.6479, 0.7695], ["B", 0.0, 0.2776, 0.6607], ["N", 0.3282, 0.9451, 0.9631], ["N", 0.231, 0.0825, 0.6839], ["Si", 0.3705, 0.295, 0.7824], ["B", 0.1076, 0.7431, 0.9025], ["N", 0.2707, 0.146, 0.8977], ["B", 0.3071, 0.543, 0.7302], ["N", 0.4641, 0.1577, 0.4714], ["N", 0.8661, 0.5911, 0.7315], ["Si", 0.6028, 0.3686, 0.5833], ["B", 0.4764, 0.7049, 0.5268], ["B", 0.914, 0.7697, 0.9499], ["N", 0.9623, 0.3842, 0.8882], ["N", 0.3028, 0.4154, 0.9168], ["N", 0.7376, 0.4919, 0.5806], ["N", 0.2225, 0.7622, 0.4665], ["N", 0.358, 0.7424, 0.6226], ["N", 0.3518, 0.9983, 0.6123], ["B", 0.6717, 0.3822, 0.4915], ["B", 0.1001, 0.903, 0.5718], ["N", 0.6728, 0.057, 0.9699], ["Si", 0.9067, 0.4413, 0.5857], ["N", 0.1178, 0.8859, 0.8853], ["N", 0.025, 0.8449, 0.9737], ["N", 0.8566, 0.7055, 0.6627], ["N", 0.1233, 0.0471, 0.5748], ["B", 0.5976, 0.2097, 0.6606], ["N", 0.9424, 0.66, 0.4721], ["N", 0.263, 0.6443, 0.7651], ["N", 0.2579, 0.1974, 0.7552], ["N", 0.7497, 0.2446, 0.9188], ["N", 0.9599, 0.2977, 0.5575], ["N", 0.2402, 0.2427, 0.9741], ["N", 0.5332, 0.2189, 0.7855], ["N", 0.5549, 0.3407, 0.9658], ["N", 0.0846, 0.833, 0.5302], ["N", 0.4909, 0.2861, 0.6843], ["B", 0.5616, 0.5142, 0.7568], ["N", 0.2635, 0.275, 0.6196], ["N", 0.1429, 0.5361, 0.9691], ["N", 0.9405, 0.4154, 0.6449], ["N", 0.2425, 0.3843, 0.5406], ["N", 0.4651, 0.8201, 0.4972], ["N", 0.6733, 0.1344, 0.6975], ["N", 0.5489, 0.3331, 0.8765], ["N", 0.8896, 0.9739, 0.4695], ["B", 0.848, 0.3005, 0.8817], ["Si", 0.1959, 0.7487, 0.6457], ["B", 0.2737, 0.2702, 0.9287], ["B", 0.5621, 0.9181, 0.5182], ["B", 0.7239, 0.9417, 0.8413], ["Si", 0.3669, 0.3802, 0.6535], ["N", 0.8661, 0.9489, 0.8285], ["N", 0.6409, 0.2137, 0.6134], ["B", 0.2974, 0.2832, 0.5715], ["Si", 0.618, 0.2079, 0.8396], ["Si", 0.5972, 0.2565, 0.7323], ["Si", 0.0509, 0.9439, 0.8358], ["Si", 0.909, 0.5487, 0.6777], ["Si", 0.4368, 0.6143, 0.5917], ["N", 0.8338, 0.0496, 0.5549], ["N", 0.7742, 0.7562, 0.9689], ["N", 0.0638, 0.2716, 0.7054], ["N", 0.41, 0.4669, 0.7642], ["B", 0.6155, 0.725, 0.8035], ["N", 0.9275, 0.143, 0.9705], ["B", 0.1683, 0.8788, 0.492], ["N", 0.7495, 0.2726, 0.4686], ["N", 0.0634, 0.8244, 0.6149], ["Si", 0.9696, 0.6931, 0.5297]]}, "definitions": "The barrier for holes is the channel's valence edge less the insulator's, and that for electrons is the insulator's conduction edge less the channel's. By our own rule, the glass's valence edge passes over one filled level for every 20 anions, which in oxides usually puts it 0.2 to 0.7 eV under the highest, and with nitrogen can put it further. Its conduction edge passes over up to as many empty levels that are spread over fewer than ten atoms.", "run_times": ["r²SCAN and HSE06 on the channel's crystal in our DFT code (8 atoms): 9 s on 16 vCPUs (AMD EPYC).", "melt, quench and vibrations of the glass with PET-MAD, 6 runs (143 atoms): 1,501 to 4,120 s each on 4 vCPUs (AMD EPYC, Intel Xeon).", "r²SCAN relaxation of the glass in our DFT code, 4 runs (143 atoms): 183 to 341 s each on 16 vCPUs (Intel Xeon).", "levels of the glass in our DFT code, once with HSE06 and twice with dielectric-dependent PBE0, 4 runs (143 atoms): 163 to 369 s each on 16 vCPUs (AMD EPYC, Intel Xeon).", "r²SCAN relaxation of the glass in our DFT code, with no result, 2 runs: 175 to 1,071 s each on 16 vCPUs (AMD EPYC, Intel Xeon).", "melt and quench of the insulator on the channel with PET-MAD, 10 runs (267 atoms): 775 to 1,856 s each on 16 vCPUs (AMD EPYC, Intel Xeon).", "r²SCAN relaxation of the stack in our DFT code, 10 runs (267 atoms): 91 to 273 s each on 16 vCPUs (AMD EPYC, Intel Xeon)."]}